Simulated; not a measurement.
{"formula": "HfRuPdGa", "space_group": "I-4m2", "property": "Bader charges", "method": {"name": "r²SCAN, with Bader's analysis of the density", "program": "our DFT code", "known_error": "In our tests on over 100 crystals, our DFT code's and VASP's mean charges of an element differed by 0.01 e in the median, and by about 0.3 e at most, in perchlorates, where our DFT code's match a calculation with all the electrons."}, "notes": ["A Bader charge is not an oxidation state: in a salt it's usually smaller, and in an alloy it also counts how the atoms share the space.", "Our own script averages the atoms' charges, and gives any maximum of the density on a bond between two like atoms of a non-metal or metalloid to those atoms.", "Electrons between the atoms, as in an electride, count as an atom's unless the density has a maximum there.", "The values leave out spin–orbit coupling."], "structure": {"cell": {"a": 4.225, "c": 6.983}, "sites": [["Hf", "2a", 0, 0, 0], ["Ru", "2c", 0, 0.5, 0.25], ["Pd", "2d", 0, 0.5, 0.75], ["Ga", "2b", 0, 0, 0.5]], "relaxed_in": "r²SCAN", "starting_structure": "a calculated one from the Alexandria database"}, "values": {"mean_charges_e": {"Hf": 1.68, "Ru": -0.99, "Pd": -0.89, "Ga": 0.2}, "mean_basin_volumes_Å3": {"Hf": 12.4, "Ru": 18.8, "Pd": 17.7, "Ga": 13.4}}, "ground_state": {"method": "r²SCAN", "program": "our DFT code", "energy_above_hull_meV_per_atom": 68, "magnetic_order": "none"}, "run_times": {"this_property": ["Our DFT code, r²SCAN single point with Bader charges (4 atoms, 3,456 k-points): 21 s on 4 vCPUs (AMD EPYC)."]}}